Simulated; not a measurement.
{"formula": "C20H22Br2I2N8O4S2", "space_group": "P-1", "property": "orbital make-up of the electronic states", "method": {"name": "r²SCAN+rVV10, with Löwdin's projections of the states", "program": "our DFT code", "known_error": "In our tests on 61 crystals, our DFT code and VASP agreed within 0.05 eV on a centre and 1 point on a share nine times in ten, but another choice of orbitals often changes a share by 10 to 60% of itself, and typically moves a centre by 0.1 eV, or by 0.3 for an early metal's d and 0.7 for a metal's p."}, "notes": ["Our DFT code projects the states on free atoms' orbitals, made orthogonal by Löwdin's method, and our own script averages over energy, so counts and shares are approximate.", "A shell's centre is the mean energy of the middle 80% of its filled states, over all its element's atoms, and its marks are the means around their 10% and 90% points. Its count includes its share of the bonds, so a formally empty shell has one too.", "Energies are from the valence-band top, and states are counted down to −12 eV. A shell may have gaps between its marks, so its centre is a mean and needn't be a level. Weight in a distant band can pull a mark far out, and the centre too.", "The shares of the highest filled and the lowest empty state are means over any states that are degenerate with them. Those within 0.3 eV can differ, since a flatter band nearby can outweigh that state.", "The rest of the states lies in shells that aren't named, such as most elements' outer s, or in no orbital, as between the atoms.", "These states are calculated without spin–orbit coupling, which would split Br 4p and I 5p.", "The remaining notes are on the crystal's structure and ground state.", "In a crystal of molecules, the gap in r²SCAN+rVV10 was typically 35 to 45% narrower than by G₀W₀ in our tests.", "With spin–orbit coupling a gap in r²SCAN+rVV10 is usually too narrow, so it needn't be nearer the real one than the gap without."], "caution": "Some of these results are doubtful; see the notes after them.", "structure": {"cell": {"a": 5.666, "b": 11.58, "c": 12.349, "alpha": 117.3, "beta": 92.01, "gamma": 104.48}, "sites": [["C", "2i", 0.0088, 0.2851, 0.019], ["C", "2i", 0.0133, 0.7466, 0.105], ["C", "2i", 0.173, 0.6965, 0.1443], ["C", "2i", 0.2299, 0.263, 0.3392], ["C", "2i", 0.2649, 0.5913, 0.9415], ["C", "2i", 0.2705, 0.593, 0.6163], ["C", "2i", 0.3023, 0.3575, 0.2979], ["C", "2i", 0.3433, 0.684, 0.5716], ["C", "2i", 0.4079, 0.2446, 0.4043], ["C", "2i", 0.448, 0.5724, 0.6804], ["H", "2i", 0.0881, 0.1917, 0.8322], ["H", "2i", 0.0369, 0.2054, 0.3219], ["H", "2i", 0.1295, 0.2458, 0.0543], ["H", "2i", 0.0783, 0.5359, 0.6006], ["H", "2i", 0.1471, 0.0978, 0.4265], ["H", "2i", 0.1646, 0.3789, 0.2525], ["H", "2i", 0.2071, 0.711, 0.237], ["H", "2i", 0.21, 0.6983, 0.5173], ["H", "2i", 0.3789, 0.2024, 0.548], ["H", "2i", 0.411, 0.5785, 0.0901], ["H", "2i", 0.4355, 0.0795, 0.4214], ["O", "2i", 0.1, 0.3692, 0.6664], ["O", "2i", 0.4679, 0.632, 0.309], ["N", "2i", 0.11, 0.6388, 0.9002], ["N", "2i", 0.2949, 0.6208, 0.063], ["N", "2i", 0.335, 0.1496, 0.4522], ["N", "2i", 0.3997, 0.5145, 0.8732], ["S", "2i", 0.3548, 0.4452, 0.7251], ["I", "2i", 0.4128, 0.0036, 0.8955], ["Br", "2i", 0.2705, 0.0226, 0.6487]], "relaxed_in": "r²SCAN+rVV10", "starting_structure": "a measured one from the Crystallography Open Database"}, "values": {"filled_shells": {"C 2p": {"electrons_per_atom": 2.7, "centre_eV": -5.26, "lower_mark_eV": -9.6, "upper_mark_eV": -1.4}, "H 1s": {"electrons_per_atom": 0.6, "centre_eV": -6.68, "lower_mark_eV": -9.7, "upper_mark_eV": -3.5}, "O 2p": {"electrons_per_atom": 4.8, "centre_eV": -3.56, "lower_mark_eV": -7.1, "upper_mark_eV": -1.7}, "N 2p": {"electrons_per_atom": 3.6, "centre_eV": -5.54, "lower_mark_eV": -9.5, "upper_mark_eV": -1.2}, "S 3p": {"electrons_per_atom": 1.5, "centre_eV": -7.42, "lower_mark_eV": -10.8, "upper_mark_eV": -4.3}, "I 5p": {"electrons_per_atom": 5.0, "centre_eV": -1.24, "lower_mark_eV": -3.5, "upper_mark_eV": 0.0}, "Br 4p": {"electrons_per_atom": 5.6, "centre_eV": -1.05, "lower_mark_eV": -1.9, "upper_mark_eV": -0.5}}, "shares_within_0.3_eV_of_the_valence_band_top_percent": {"I 5p": 85, "Br 4p": 8, "C 2p": 4, "N 2p": 2, "the rest": 1}, "shares_within_0.3_eV_of_the_conduction_band_bottom_percent": {"I 5p": 55, "C 2p": 22, "N 2p": 10, "Br 4p": 9, "the rest": 5}, "shares_of_the_highest_filled_state_percent": {"I 5p": 76, "Br 4p": 13, "C 2p": 6, "N 2p": 3, "the rest": 1}, "shares_of_the_lowest_empty_state_percent": {"I 5p": 81, "Br 4p": 10, "H 1s": 1, "C 2p": 1, "the rest": 6}}, "ground_state": {"method": "r²SCAN+rVV10", "program": "our DFT code", "energy_above_hull_meV_per_atom": 239, "magnetic_order": "none"}, "notes_on_the_results": {"notes": ["What a shell has below the lowest energy that is counted, as in the 2s bands of N, O and F, is left out, so its count can be short. That limit may run through a band here, so the marks and centres of S 3p may depend on it."]}, "run_times": {"this_property": ["Our DFT code, r²SCAN+rVV10 single point with density of states (60 atoms, 45 k-points, 300-point k-mesh for the density of states): 4.4 min on 16 vCPUs (Intel Xeon)."]}}